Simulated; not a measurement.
{"material": "amorphous Ge₃₀S₄₉Te₂₁", "nominal_atomic_percent": {"Ge": 30.0, "S": 49.0, "Te": 21.0}, "how_its_cells_were_made": "A learned potential (a NEP) cooled 6 melts of about 100 atoms (starting temperature 1200 K) at 0.7 K/ps, under 0.3 GPa, and another, PET-MAD, annealed them. VASP, in r²SCAN+rVV10 without spin, then relaxed each glass's atoms and volume at 0 K. The melts were cooled under a load, which was chosen to bring six trial glasses near their measured densities. So fast a quench leaves more disorder than a real glass has, and the composition may really crystallise or unmix.", "cell": "Number 1 of 6. One cell's values scatter about the glass's.", "atoms_in_the_cell": {"Ge": 30, "S": 49, "Te": 21}, "structure": {"method": "A learned potential's quench, last relaxed in r²SCAN+rVV10 by our DFT code.", "cubic_cell_side_angstrom": 14.5, "positions_angstrom": {"Ge": [[12.33, 4.42, 0.61], [11.57, 2.41, 7.48], [7.69, 10.61, 5.95], [4.4, 10.09, 8.18], [6.96, 2.16, 11.01], [1.25, 3.6, 10.33], [4.58, 9.39, 13.51], [2.93, 3.2, 5.25], [2.26, 0.42, 4.25], [9.46, 1.35, 4.72], [9.4, 5.88, 1.2], [13.49, 4.91, 12.46], [10.05, 2.75, 2.22], [6.48, 10.7, 10.97], [9.75, 3.97, 9.9], [10.33, 12.44, 4.96], [13.14, 12.64, 11.8], [2.34, 12.52, 2.59], [13.88, 11.59, 0.72], [2.39, 4.85, 7.01], [4.06, 4.05, 10.02], [12.21, 9.46, 3.58], [10.8, 13.01, 14.11], [8.39, 1.57, 7.96], [7.67, 13.69, 12.62], [4.47, 10.37, 4.68], [9.87, 11.67, 11.18], [7.33, 7.92, 0.87], [8.95, 10.18, 2.83], [11.65, 7.83, 11.43]], "S": [[10.29, 0.63, 8.44], [8.56, 10.18, 10.16], [1.03, 13.03, 4.32], [11.22, 14.48, 5.07], [2.88, 2.15, 9.81], [8.9, 9.15, 4.79], [13.61, 6.56, 11.01], [3.39, 10.53, 2.74], [1.36, 12.68, 0.59], [13.6, 10.86, 13.1], [5.44, 7.34, 14.43], [9.02, 7.29, 14.01], [3.21, 1.13, 6.15], [11.84, 3.52, 9.58], [8.93, 13.64, 10.82], [10.26, 3.42, 4.36], [3.82, 14.16, 2.8], [4.43, 4.98, 8.01], [12.08, 12.77, 1.44], [5.23, 11.78, 9.38], [14.32, 2.91, 11.83], [5.65, 8.75, 11.44], [11.38, 4.58, 13.1], [7.62, 1.12, 5.91], [10.74, 9.29, 1.9], [0.44, 13.68, 11.05], [8.48, 3.81, 8.06], [8.84, 3.81, 0.67], [8.89, 14.12, 14.46], [10.12, 11.03, 13.29], [6.43, 11.86, 12.88], [8.81, 0.97, 2.63], [9.11, 12.37, 3.11], [6.2, 0.88, 12.66], [11.45, 5.89, 2.06], [12.01, 14.28, 12.75], [9.11, 12.08, 6.84], [12.24, 11.27, 4.89], [14.36, 5.12, 0.07], [6.2, 11.78, 4.79], [7.21, 10.07, 1.45], [2.56, 5.23, 11.15], [6.57, 1.01, 9.14], [9.04, 2.65, 11.56], [7.92, 6.68, 2.64], [5.94, 4.14, 11.17], [11.86, 11.8, 10.13], [12.11, 2.36, 1.41], [3.19, 10.9, 6.45]], "Te": [[5.3, 3.92, 4.34], [12.34, 7.35, 5.24], [1.15, 2.63, 3.49], [0.11, 4.57, 8.22], [1.52, 9.73, 11.18], [1.16, 6.36, 3.6], [9.27, 6.49, 10.41], [3.54, 7.13, 2.2], [2.0, 7.32, 6.06], [13.62, 13.16, 7.36], [6.52, 8.71, 7.36], [11.46, 9.03, 8.82], [1.12, 12.45, 9.07], [13.93, 8.33, 7.25], [5.25, 7.86, 4.65], [2.16, 8.15, 13.34], [2.84, 8.27, 9.24], [4.54, 4.55, 1.86], [10.14, 6.86, 7.72], [14.36, 9.46, 2.13], [14.1, 1.38, 7.58]]}}, "density": {"method": "The volume that VASP's r²SCAN+rVV10 gave after the learned potential's quench.", "known_error": "It was about 4% under the measured density in 32 chalcogenide glasses and films.", "g_per_cm3": 3.5}, "thermal_conductivity": {"method": "Calculated by the harmonic theory of Allen and Feldman, in r²SCAN+rVV10 without spin, by our plane-wave PAW DFT code. That relaxed the cell's atoms again at its volume, to 0.003 eV/Å, and found its force constants by perturbation theory, at 300 eV and Γ. They were interpolated to 4×4×4 wavevectors, with the long-ranged forces of the Born charges. A mode's diffusivity sums its couplings to the others by the heat flux, and we gave that sum's delta function a Gaussian's standard deviation of 0.51 meV, which is four spacings of the lower half of the modes. The modes have Bose–Einstein statistics, and the structure is frozen at every temperature. Anharmonicity, the long free paths of sound waves, any electrons' heat and a film's interfaces are left out.", "known_error": "It usually reads low, and it failed its check on changes. For about 35 chalcogenide glasses and films at room temperature, it gave a median of about 0.75 of the measured value, and 0.6 to 1.15 for eight in ten. Most bulk selenides read about 0.7, as did Ge₂Sb₂Te₅, the best-measured film, while one laboratory's films and two Te-rich glasses mostly read high. It followed the changes among bulk Ge–Ga–Se glasses, but among like tellurides it did worse than assuming none. Other temperatures are unchecked, and many such glasses soften or crystallise below 600 K.", "at_300_k_w_per_m_k": 0.157, "along_x_y_and_z_at_300_k_w_per_m_k": [0.149, 0.147, 0.174], "by_temperature_w_per_m_k": {"100 K": 0.13, "150 K": 0.143, "200 K": 0.15, "250 K": 0.154, "300 K": 0.157, "400 K": 0.159, "500 K": 0.161, "600 K": 0.161}}, "dielectric_response": {"method": "Perturbation theory in r²SCAN+rVV10 by our DFT code, on one shifted k-point, with the ions' part from the harmonic modes at Γ. One soft mode can dominate that part in a cell.", "known_error": "These weren't checked against measurements, and defect levels in a quenched cell's gap can inflate them. In 99 chalcogenide cells the electronic constant was a median 6% above that of a method in VASP, and the static one 9%. In this cell, the program warned that the k-points may be too few for this response.", "electronic_dielectric_constant": 6.7, "static_dielectric_constant": 10.3, "mean_born_charges_e": {"Ge": 2.42, "S": -1.45, "Te": -0.06}}, "run_times": ["r²SCAN+rVV10 relaxation, perturbation theory with a field and Allen–Feldman sums in our DFT code (100 atoms): 871 s on 16 vCPUs (AMD EPYC)."]}